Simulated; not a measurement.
{"formula": "C30H20Cu4N2O16", "space_group": "P-1", "property": "surface energy and band edges", "of": {"face": "(1 0 -1)", "termination": "CuOH (out of CuC2OH2), with half a plane of C4O6 at 0.97 Å, C at 1.28 Å, NH at 1.43 Å, H at 1.55 Å, C2H (out of CuC2OH2) at 1.91 Å and C at 2.19 Å beneath it as cut"}, "method": {"name": "r²SCAN+rVV10 on a slab", "program": "dft"}, "notes": ["The cut isn't flat, but goes round some atoms.", "The cut breaks 5.9 Cu–O (1.94 to 2.17 Å) bonds per nm², for the two new faces together.", "The slab is bare and stoichiometric. A learned potential (PET-OMat) chose its cut and starting positions, from which r²SCAN+rVV10 relaxed it.", "The remaining notes are on the crystal's structure and ground state.", "r²SCAN binds monovalent Cu in oxides too weakly against divalent Cu and the metal, by about 0.1 eV for each Cu atom in our test against measurement. So it makes Cu₂O unstable against CuO and Cu, though the real one is stable.", "Without a U, the gap in r²SCAN+rVV10 of a compound with moments on an open d shell can be several times too narrow.", "r²SCAN+rVV10 can choose the wrong magnetic order, or give one to a crystal that really has none."], "caution": "Some of these results are doubtful; see the notes after them.", "structure": {"cell": {"a": 8.124, "b": 9.942, "c": 10.772, "alpha": 63.18, "beta": 72.64, "gamma": 76.49}, "sites": [["N", "2i", 0.1788, 0.3154, 0.2667], ["H", "2i", 0.0088, 0.1561, 0.398], ["H", "2i", 0.0632, 0.1178, 0.8893], ["H", "2i", 0.1213, 0.1402, 0.7108], ["H", "2i", 0.127, 0.7219, 0.4357], ["H", "2i", 0.2175, 0.624, 0.3004], ["H", "2i", 0.2417, 0.6418, 0.967], ["H", "2i", 0.2691, 0.0389, 0.5735], ["H", "2i", 0.3343, 0.4862, 0.1469], ["H", "2i", 0.381, 0.9006, 0.9397], ["H", "2i", 0.4583, 0.6013, 0.5677], ["Cu", "2i", 0.32, 0.1941, 0.156], ["Cu", "2i", 0.4967, 0.8651, 0.1421], ["C", "2i", 0.0248, 0.67, 0.5265], ["C", "2i", 0.0354, 0.4623, 0.4506], ["C", "2i", 0.0504, 0.2602, 0.3809], ["C", "2i", 0.0741, 0.0609, 0.8205], ["C", "2i", 0.1046, 0.9789, 0.162], ["C", "2i", 0.1662, 0.5202, 0.3293], ["C", "2i", 0.2327, 0.4445, 0.2413], ["C", "2i", 0.2528, 0.8494, 0.7805], ["C", "2i", 0.2807, 0.6927, 0.852], ["C", "2i", 0.2923, 0.9174, 0.6325], ["C", "2i", 0.3538, 0.6027, 0.7764], ["C", "2i", 0.3673, 0.8269, 0.5569], ["C", "2i", 0.3832, 0.4342, 0.8589], ["C", "2i", 0.4002, 0.67, 0.6276], ["C", "2i", 0.4037, 0.9025, 0.3975], ["O", "2i", 0.1244, 0.1161, 0.1127], ["O", "2i", 0.1947, 0.9283, 0.8647], ["O", "2i", 0.2171, 0.866, 0.1983], ["O", "2i", 0.316, 0.0292, 0.3457], ["O", "2i", 0.3481, 0.3886, 0.9929], ["O", "2i", 0.4427, 0.3537, 0.7891], ["O", "2i", 0.5147, 0.8338, 0.329], ["O", "2i", 0.4953, 0.9118, 0.944]], "relaxed_in": "r²SCAN+rVV10", "starting_structure": "a measured one from the Crystallography Open Database", "slab": {"atoms": 144, "thickness_A": 10.8, "surface_cell": {"a": 9.94, "b": 14.1, "gamma": 103.1}}}, "values": {"surface_energy_J_per_m2": null, "ionisation_energy_eV": null, "electron_affinity_eV": null}, "ground_state": {"method": "r²SCAN+rVV10", "program": "dft", "energy_above_hull_meV_per_atom": 224, "magnetic_order": "antiferromagnetic"}, "notes_on_the_results": {"notes": ["More than 3.5 Å below the face, neighbouring atoms move 1.4 Å against each other as the slab relaxes, so it may no longer be a piece of this crystal. So its figures are unreliable, and none is given as a value."], "on_the_method": {"known_error": "None applies, since it gives no value."}}, "run_times": {"this_property": ["The learned potential PET-OMat, first guess at the structure, which DFT may not use (144 atoms): 95 s on 4 vCPUs (AMD EPYC).", "The learned potential PET-OMat, screening and relaxations of candidate slabs, 4 runs: from 9 s (at most 96 atoms) to 9.8 min (at most 200 atoms, 2 faces) on 16 vCPUs (Intel Xeon), summing to 19 min.", "r²SCAN+rVV10 relaxation in a fixed cell, 3 runs (144 atoms, spin-polarised, cell with vacuum): from 2.4 min (4 k-points, 11 steps) to 3.6 min (16 k-points, 9 steps) on 16 vCPUs (AMD EPYC), summing to 9.6 min.", "r²SCAN+rVV10 relaxation in a fixed cell (288 atoms, 16 k-points, spin-polarised, cell with vacuum, 19 steps): 31 min on 32 vCPUs (Intel Xeon).", "r²SCAN+rVV10 single point, 4 runs (144 atoms, spin-polarised): from 58 s (24 k-points) to 4.5 min (150 k-points) on 16 vCPUs (AMD EPYC), summing to 9.4 min.", "r²SCAN+rVV10 single point (288 atoms, 30 k-points, spin-polarised, cell with vacuum): 13 min on 32 vCPUs (Intel Xeon).", "r²SCAN+rVV10 single point with band energies (288 atoms, 30 k-points, bands at 14 k-points, spin-polarised, cell with vacuum): 17 min on 32 vCPUs (Intel Xeon).", "r²SCAN+rVV10 single point with band energies (144 atoms, 8 k-points, bands at 1 k-point, spin-polarised): 27 s on 16 vCPUs (AMD EPYC).", "HSE06 single point with band energies (144 atoms, 4 k-points, bands at 3 k-points, spin-polarised): 2.6 min on 32 vCPUs (AMD EPYC).", "Together these used 44 vCPU-hours.", "These runs were for 2 cuts of its faces together."]}}